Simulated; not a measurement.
{"formula": "MgV6O15", "space_group": "Cm", "property": "relaxed structure and formation energy", "method": {"name": "r²SCAN+U (U = 1 eV on V)", "program": "dft", "known_error": "On oxides and halides with a U in our tests, it missed measured formation enthalpies by 0.03 eV per atom and volumes by 1% on average. Its competing phases and elements may have used any of our builds. Put on one zero, their energies agreed within 0.13 meV per atom in nine of ten, but about one magnetic run in fifty ended in another state."}, "notes": ["A learned potential took the relaxation's first steps, and DFT finished it. No distortion of lower symmetry was looked for, except any that an order of spins or orbitals brings, so the crystal may be unstable against one.", "The hull is built from a list of measured and predicted phases of these elements, in the same method. Most of those were relaxed by a learned potential and then loosely by DFT, which in a few left the potential's cell as it was.", "The energies of the metals with a U, and of O₂, F₂ and Cl₂, each have a shift that is fitted to measured formation enthalpies.", "The states at the Fermi level are averaged over about 0.1 eV.", "A label such as V1 counts that element's sites, in the structure's order.", "The formation energy is relative to hcp Mg, V's fitted energy and O₂'s fitted energy.", "r²SCAN+U can choose the wrong magnetic order, or give one to a crystal that really has none.", "A U can give moments to a compound with one d electron that really has none, as it does the metal SrVO₃, and VO₂, whose ions really pair."], "caution": "Some of these results are doubtful; see the notes after them.", "values": {"formation_energy_eV_per_atom": -2.403, "energy_above_hull_meV_per_atom": 44, "band_gap_eV": 0.0, "states_at_fermi_level_per_eV_per_atom": 0.05, "unenhanced_sommerfeld_coefficient_mJ_per_K2_per_mol_of_atoms": 0.12, "density_g_per_cm3": 3.52, "volume_Å3_per_atom": 12.22, "magnetic_order": "ferromagnetic", "kind_of_order_is_decided_in_this_method": false, "net_moment_μB_per_formula_unit": 2.0, "dimensions_of_bonding": 3, "is_polar": true, "nearest_neighbours_Å": {"V–O": 1.56, "Mg–O": 1.97}, "neighbours": {"Mg": "5 O at 1.97 to 2.13 Å [MgO₅ trigonal bipyramid]", "V1, V3 and V6": "6 O (1 at 1.56 to 1.61, 4 at 1.83 to 2.08 and 1 at 2.32 to 2.36 Å) [VO₆ octahedron, uneven bonds, angles 74 to 106°]", "V2": "5 O (1 at 1.63 and 4 at 1.91 to 1.94 Å) [VO₅ square pyramid]", "V4": "5 O at 1.64 to 2.08 Å [distorted VO₅ square pyramid; 1 more O at 2.81 Å]", "V5": "5 O at 1.62 to 1.94 Å [distorted VO₅ square pyramid]", "O1, O13 and O14": "1 V at 1.61 to 1.63 Å and 1 Mg at 1.97 to 2.05 Å", "O2 and O3": "3 V at 1.83 to 2.08 Å", "O4, O10 and O12": "3 V at 1.88 to 1.98 Å", "O5": "4 V (2 at 1.87, 1 at 2.32 and 1 at 2.34 Å, the nearest two 150° apart)", "O6 and O15": "1 V at 1.56 to 1.58 Å", "O7": "2 V at 1.64 and 1.99 Å (180° apart)", "O8": "1 V at 1.72 Å and 2 Mg at 2.13 Å", "O9": "4 V (2 at 1.92, 1 at 2.08 and 1 at 2.36 Å)", "O11": "2 V at 1.74 and 1.87 Å (131° apart)"}, "shortest_distances_of_other_pairs_Å": {"V–V": 3.01, "Mg–V": 3.31, "Mg–Mg": 3.62}, "lowest_mixture_of_other_formulas": [{"formula": "V6O13", "space_group": "Cm", "share_of_atoms": 0.432, "formation_energy_eV_per_atom": -2.406, "structure_is_from": "the Materials Project"}, {"formula": "MgV2O6", "space_group": "C2/c", "share_of_atoms": 0.409, "formation_energy_eV_per_atom": -2.549, "structure_is_by_analogy": true}, {"formula": "V2O5", "space_group": "P4/n", "share_of_atoms": 0.159, "formation_energy_eV_per_atom": -2.296, "structure_is_from": "our own calculations"}], "energy_above_that_mixture_meV_per_atom": 44}, "structure": {"cell": {"a": 15.172, "b": 3.616, "c": 10.023, "beta": 102.16}, "sites": [["Mg", "2a", -0.0423, 0, 0.0245], ["V", "2a", 0.0896, 0, 0.5831], ["V", "2a", 0.153, 0, 0.2683], ["V", "2a", 0.299, 0, 0.5437], ["V", "2a", 0.5163, 0, 0.7807], ["V", "2a", 0.7412, 0, 0.0954], ["V", "2a", 0.7552, 0, 0.7721], ["O", "2a", 0.046, 0, 0.1991], ["O", "2a", 0.0473, 0, 0.7675], ["O", "2a", 0.1654, 0, 0.4636], ["O", "2a", 0.2121, 0, 0.1143], ["O", "2a", 0.2311, 0, 0.7308], ["O", "2a", 0.3244, 0, 0.399], ["O", "2a", 0.4179, 0, 0.6741], ["O", "2a", 0.4989, 0, 0.9444], ["O", "2a", 0.6047, 0, 0.6476], ["O", "2a", 0.6911, 0, 0.2584], ["O", "2a", 0.6974, 0, 0.9199], ["O", "2a", 0.7873, 0, 0.5907], ["O", "2a", 0.8503, 0, 0.1187], ["O", "2a", 0.8571, 0, 0.8595], ["O", "2a", 0.9956, 0, 0.4822]], "relaxed_in": "r²SCAN+U (U = 1 eV on V)", "before_relaxation": {"source": "a calculated one from the Materials Project", "space_group": "Cm", "cell": {"a": 15.516, "b": 3.713, "c": 10.4, "beta": 109.1}, "sites": [["Mg", "2a", 0, 0, 0], ["V", "2a", 0.0865, 0, 0.5683], ["V", "2a", 0.1545, 0, 0.2729], ["V", "2a", 0.3062, 0, 0.5655], ["V", "2a", 0.544, 0, 0.7783], ["V", "2a", 0.7192, 0, 0.0896], ["V", "2a", 0.7618, 0, 0.7814], ["O", "2a", 0.0408, 0, 0.1991], ["O", "2a", 0.0568, 0, 0.7447], ["O", "2a", 0.1621, 0, 0.4671], ["O", "2a", 0.1839, 0, 0.0923], ["O", "2a", 0.2457, 0, 0.7371], ["O", "2a", 0.3075, 0, 0.408], ["O", "2a", 0.4222, 0, 0.6667], ["O", "2a", 0.5326, 0, 0.9451], ["O", "2a", 0.6084, 0, 0.6302], ["O", "2a", 0.6869, 0, 0.253], ["O", "2a", 0.6912, 0, 0.8949], ["O", "2a", 0.7873, 0, 0.6078], ["O", "2a", 0.8283, 0, 0.1402], ["O", "2a", 0.8664, 0, 0.893], ["O", "2a", 0.9872, 0, 0.4558]]}}, "notes_on_the_results": {"notes": ["The crystal's relaxation moved far from the starting structure.", "Through its 5 O, Mg shares corners with 2 Mg (Mg–O–Mg 117°) and 5 V. Through its 5 to 6 O, each V shares edges with 2 to 5 V, and corners with 0 to 2 Mg and 3 to 4 V (V–O–V 106 to 180°).", "The MgV₂O₆ in the mixture lies 12 meV per atom below a measured form, which is in space group C2/m (COD 1522587).", "The V₂O₅ in the mixture lies 11 meV per atom below a measured form, which is in space group Pmmn (COD 2020756).", "No other structure of this formula was found to lie lower.", "The magnetic order is undecided, since the lowest states are too close to rank with confidence.", "Occupations of the d shells' natural orbitals, out of 1 for each spin, with U = 1 eV on V: V1, majority 0.43, 0.40, 0.33 × 2, 0.30 and minority 0.38, 0.31, 0.30, 0.28, 0.16; V2, majority 0.86, 0.36, 0.30, 0.28, 0.27 and minority 0.31, 0.26, 0.24, 0.23, 0.10; V3, majority 0.61, 0.40, 0.33, 0.31, 0.28 and minority 0.36, 0.29, 0.27, 0.26, 0.13; V4, majority 0.37, 0.36, 0.35, 0.33, 0.23 and minority 0.36, 0.35, 0.31, 0.28, 0.22. Other sites are left out.", "The electrons with a U may settle in several states, and this is the lowest that a search found in this cell.", "Its Fermi level lies about 0.9 eV above a gap of about 1.2 eV, with 2 electrons between them for every 22 atoms.", "The crystal comes out as a metal with its U, which suits insulators: a U favours moments, and an order of charges or orbitals that would open a gap can be missed."]}, "run_times": {"relaxation_and_ground_state": ["The learned potential PET-OMat, first guess at the structure, which DFT may not use (22 atoms): 11 s on 4 vCPUs (AMD EPYC).", "r²SCAN+U single point, 4 runs (22 atoms, spin-polarised): from 10 s (25 k-points, light settings) to 72 s (36 k-points) on 4 vCPUs, summing to 2.9 min.", "r²SCAN+U single point, 25 runs: from 10 s (22 atoms, 120 k-points, light settings) to 2.1 min (44 atoms, 75 k-points, spin-polarised) on 16 vCPUs (AMD EPYC), summing to 16 min.", "r²SCAN+U single point, 2 runs (spin-polarised): 6 s (22 atoms, 480 k-points) and 10 s (44 atoms, 240 k-points) on one H100 GPU.", "r²SCAN+U search for the lowest filling of the orbitals, 2 runs (22 atoms, 10 k-points, spin-polarised, light settings): 44 s to 2.2 min each on 4 vCPUs.", "r²SCAN+U relaxation, 5 runs (spin-polarised): from 38 s (22 atoms, 144 k-points, 2 steps) to 12 min (44 atoms, 40 k-points, 26 steps) on 16 vCPUs, summing to 23 min.", "r²SCAN+U relaxation (22 atoms, 144 k-points, 9 steps): 87 s on 4 vCPUs (AMD EPYC 9R45).", "r²SCAN+U single point, 8 runs (spin-polarised, light settings): from 35 s (22 atoms, 120 k-points) to 4.7 min (44 atoms, 60 k-points) on 16 vCPUs (AMD EPYC), summing to 14 min.", "r²SCAN+U single point (44 atoms, 240 k-points, spin-polarised): 7.8 min on 32 vCPUs (AMD EPYC).", "r²SCAN+U single point with band energies, 2 runs (22 atoms, 480 k-points, spin-polarised): 52 s (bands at 50 k-points) and 94 s (bands at 277 k-points) on 16 vCPUs (AMD EPYC).", "r²SCAN+U single point with band energies (22 atoms, 480 k-points, bands at 15 k-points, spin-polarised): 5.7 min on 4 vCPUs (Intel Xeon).", "Together these used 20 vCPU-hours and 16 s of an H100."]}}